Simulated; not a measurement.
{"formula": "LaMn2P2", "space_group": "I4/mmm", "property": "phonon-limited electrical resistivity", "method": {"name": "An attempt at harmonic phonons and their coupling to each spin's electrons by linear response in PBEsol, without spin–orbit coupling", "program": "dft", "known_error": "It leaves out magnons and disorder of the spins, and in our tests it gave 0.24 to 0.79 times the measured resistivities of seven magnets that are ordered at 300 K, and Fe's current a polarisation of 21%, against 77% measured in a film (arXiv:2412.20531)."}, "notes": ["It's in PBEsol since we don't run r²SCAN's linear response on magnets.", "The remaining notes are on the crystal's structure and ground state.", "r²SCAN can give a metal moments that are too large, or that the real one lacks, and can choose the wrong order.", "r²SCAN's large moments on Mn made several metals' volumes over 5% too large in our tests."], "structure": {"cell": {"a": 3.888, "c": 12.269}, "sites": [["La", "2a", 0, 0, 0], ["Mn", "4d", 0, 0.5, 0.25], ["P", "4e", 0, 0, 0.366]], "relaxed_in": "r²SCAN", "starting_structure": "a calculated one, made by putting other elements into a structure from the Materials Project or the Crystallography Open Database and relaxing it with the learned potential PET-OMat"}, "values": {"resistivity_300K_microohm_cm": null}, "ground_state": {"method": "r²SCAN", "program": "dft", "energy_above_hull_meV_per_atom": 9, "magnetic_order": "antiferromagnetic"}, "notes_on_the_results": {"notes": ["No value is given. PBEsol loses its moments, so the response would be of another state than the ground state's. Either state may be the real one."]}, "run_times": {"this_property": ["PBEsol single point, 3 runs (10 atoms): from 13 s (50 k-points, spin-polarised) to 31 s (588 k-points, spin-polarised) on 4 vCPUs (Intel Xeon), summing to 60 s.", "PBEsol relaxation (10 atoms, 196 k-points, spin-polarised, 13 steps): 15 s on 16 vCPUs (Intel Xeon).", "PBEsol relaxation (10 atoms, 256 k-points, 4 steps): 25 s on 4 vCPUs (Intel Xeon).", "Together these used 9.7 vCPU-minutes."]}}